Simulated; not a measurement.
{"formula": "Y5ScMg4", "space_group": "P4/mmm", "property": "Bader charges", "method": {"name": "r²SCAN, with Bader's analysis of the density", "program": "our DFT code", "known_error": "In our tests on over 100 crystals, our DFT code's and VASP's mean charges of an element differed by 0.01 e in the median, and by about 0.3 e at most, in perchlorates, where our DFT code's match a calculation with all the electrons."}, "notes": ["Sites are numbered by element in the order of the structure's list, and are given only where an element's atoms differ by 0.05 e or more.", "A Bader charge is not an oxidation state: in a salt it's usually smaller, and in an alloy it also counts how the atoms share the space.", "Our own script averages the atoms' charges, and gives any maximum of the density on a bond between two like atoms of a non-metal or metalloid to those atoms.", "The remaining notes are on the crystal's structure and ground state.", "r²SCAN can give a metal moments that are too large, or that the real one lacks, and can choose the wrong order."], "caution": "Some of these results are doubtful; see the notes after them.", "structure": {"cell": {"a": 3.753, "c": 19.921}, "sites": [["Y", "1a", 0, 0, 0], ["Y", "2g", 0, 0, 0.1957], ["Y", "2g", 0, 0, 0.3947], ["Sc", "1d", 0.5, 0.5, 0.5], ["Mg", "2h", 0.5, 0.5, 0.0982], ["Mg", "2h", 0.5, 0.5, 0.2949]], "relaxed_in": "r²SCAN", "starting_structure": "a calculated one from the Alexandria database"}, "values": {"mean_charges_e": null}, "ground_state": {"method": "r²SCAN", "program": "our DFT code", "energy_above_hull_meV_per_atom": 21, "magnetic_order": "antiferromagnetic"}, "notes_on_the_results": {"notes": ["A run for this analysis departs from the ground state's: a moment differs by 0.15 μB. So one of the two isn't converged, or they are in different states. For that reason its figures, which follow, don't count as the crystal's values.", "Bader charges, in e, as each element's mean: Y +0.93, Sc −0.77 and Mg −0.97.", "Where an element's atoms differ, their charges by site are: Y1 +1.01, Y2 +1.00, Y3 +0.82, Mg1 −1.01 and Mg2 −0.93.", "The atoms' regions have mean volumes, in Å³, of: Y 24.2, Sc 34.3 and Mg 31.3."]}, "run_times": {"this_property": ["Our DFT code, r²SCAN single point with Bader charges (20 atoms, 162 k-points, spin-polarised): 87 s on 16 vCPUs (AMD EPYC)."]}}